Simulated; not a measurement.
{"formula": "C20H20N4", "space_group": "P-1", "property": "relaxed structure and formation energy", "method": {"name": "r²SCAN+rVV10", "program": "dft", "known_error": "On molecular and organic crystals with hydrogen in our tests, none with a Hubbard U, it put 14 formation energies 0.1 eV per atom below their measured enthalpies, and made volumes 5% too small, on average. Its competing phases and elements may have used any of our builds. Put on one zero, their energies agreed within 0.13 meV per atom in nine of ten, but about one magnetic run in fifty ended in another state."}, "notes": ["A learned potential took the relaxation's first steps, and DFT finished it. No distortion of lower symmetry was looked for, except any that an order of spins or orbitals brings, so the crystal may be unstable against one.", "The hull is built from a list of measured and predicted phases of these elements, in the same method. Most of those were relaxed by a learned potential and then loosely by DFT, which in a few left the potential's cell as it was.", "The formation energy leaves out zero-point energy, which matters with so much hydrogen.", "The cohesive energy is relative to free atoms, and not to free molecules.", "An organic compound can lie far above the hull and still keep, since its bonds change only over high barriers.", "The groups are judged by their atoms' distances, and leave out bonds to metals.", "A label such as C1 counts that element's sites, in the structure's order.", "The formation energy is relative to graphite, H₂ molecules and N₂ molecules.", "Our list of phases has no other structure of this formula, so none was compared.", "In a crystal of molecules, the gap in r²SCAN+rVV10 was typically 35 to 45% narrower than by G₀W₀ in our tests."], "structure": {"cell": {"a": 6.458, "b": 8.005, "c": 8.555, "alpha": 82.53, "beta": 69.73, "gamma": 72.8}, "sites": [["C", "2i", 0.0019, 0.172, 0.0153], ["C", "2i", 0.1972, 0.0155, 0.0265], ["C", "2i", 0.2749, 0.8343, 0.3738], ["C", "2i", 0.2917, 0.7102, 0.1092], ["C", "2i", 0.3013, 0.3987, 0.6412], ["C", "2i", 0.3162, 0.2837, 0.3874], ["C", "2i", 0.3705, 0.8366, 0.4955], ["C", "2i", 0.3895, 0.7186, 0.2431], ["C", "2i", 0.3988, 0.3972, 0.762], ["C", "2i", 0.4167, 0.2804, 0.5119], ["H", "2i", 0.0678, 0.2855, 0.9656], ["H", "2i", 0.1204, 0.7975, 0.8577], ["H", "2i", 0.1109, 0.9243, 0.3776], ["H", "2i", 0.138, 0.4906, 0.6459], ["H", "2i", 0.2214, 0.5963, 0.1385], ["H", "2i", 0.2794, 0.0449, 0.1075], ["H", "2i", 0.2823, 0.9279, 0.5961], ["H", "2i", 0.3261, 0.9899, 0.9009], ["H", "2i", 0.3089, 0.4876, 0.8632], ["H", "2i", 0.4347, 0.6832, -0.0098], ["N", "2i", 0.1104, 0.8628, 0.0936], ["N", "2i", 0.2313, 0.2906, 0.2867]], "relaxed_in": "r²SCAN+rVV10", "before_relaxation": {"source": "a measured one from the Crystallography Open Database", "space_group": "P-1", "cell": {"a": 6.563, "b": 8.201, "c": 8.597, "alpha": 83.16, "beta": 71.32, "gamma": 71.59}, "sites": [["C", "2i", 0.0097, 0.1666, 0.0101], ["C", "2i", 0.1975, 0.0089, 0.0262], ["C", "2i", 0.272, 0.8308, 0.3783], ["C", "2i", 0.2841, 0.7114, 0.1149], ["C", "2i", 0.3066, 0.3951, 0.6376], ["C", "2i", 0.3194, 0.286, 0.382], ["C", "2i", 0.3672, 0.8322, 0.4996], ["C", "2i", 0.3847, 0.7194, 0.2474], ["C", "2i", 0.4032, 0.3927, 0.7586], ["C", "2i", 0.4211, 0.2819, 0.5081], ["H", "2i", 0.0722, 0.2633, 0.964], ["H", "2i", 0.0986, 0.8005, 0.88], ["H", "2i", 0.1268, 0.9073, 0.3843], ["H", "2i", 0.1629, 0.4735, 0.6425], ["H", "2i", 0.222, 0.6126, 0.1391], ["H", "2i", 0.2761, 0.0334, 0.0975], ["H", "2i", 0.2893, 0.9102, 0.5876], ["H", "2i", 0.308, 0.9774, 0.9167], ["H", "2i", 0.3239, 0.4688, 0.8479], ["H", "2i", 0.4055, 0.6898, 0.0089], ["N", "2i", 0.1068, 0.8658, 0.0969], ["N", "2i", 0.2354, 0.2935, 0.2818]]}}, "values": {"formation_energy_eV_per_atom": 0.011, "energy_above_hull_meV_per_atom": 202, "cohesive_energy_eV_per_atom": 4.99, "band_gap_eV": 2.87, "gap_is_direct": true, "least_direct_gap_eV": 2.87, "density_g_per_cm3": 1.33, "volume_Å3_per_atom": 9.0, "magnetic_order": "none", "covalent_groups_of_non_metals_per_formula_unit": {"C20H20N4": 1}, "dimensions_of_bonding": 0, "is_polar": false, "nearest_neighbours_Å": {"C–H": 1.08, "C–N": 1.16, "C–C": 1.38}, "neighbours": {"C1, C2 and C4": "2 H at 1.09 to 1.11 Å (106 to 108° apart), 1 N at 1.45 to 1.46 Å and 1 C at 1.50 to 1.51 Å (N–C–C 110 to 115°)", "C3, C5, C7 and C9": "1 H at 1.08 to 1.09 Å and 2 C at 1.38 to 1.40 Å (C–C–C 119 to 121°)", "C6": "1 N at 1.16 Å and 1 C at 1.42 Å (N–C–C 178°)", "C8 and C10": "3 C at 1.40 to 1.50 Å", "H1, H2, H3, H4, H5, H6, H7, H8, H9 and H10": "1 C at 1.08 to 1.11 Å", "N1": "3 C (1 at 1.45 and 2 at 1.46 Å)", "N2": "1 C at 1.16 Å"}, "lowest_mixture_of_other_formulas": [{"formula": "C", "share_of_atoms": 0.409}, {"formula": "NH3", "space_group": "P2_13", "share_of_atoms": 0.364, "formation_energy_eV_per_atom": -0.365, "structure_is_from": "the Materials Project"}, {"formula": "CH4", "space_group": "I-43m", "share_of_atoms": 0.227, "formation_energy_eV_per_atom": -0.258, "structure_is_from": "the Materials Project"}], "energy_above_that_mixture_meV_per_atom": 202}, "measured": ["Measured at 123 K: a = 6.563 Å, b = 8.201 Å, c = 8.597 Å, α = 83.16°, β = 71.32° and γ = 71.59° (Beeching et al., CrystEngComm, 2014; COD 7215841). The relaxed volume is 4.7% smaller. In the measured cell, the relaxed fractional coordinates put every atom but H within 0.07 Å of its measured place, and every H within 0.21 Å. A measured place of H is often rough, above all where it was found with X-rays, which hardly see H and put it too near the atom that it is bonded to.", "Measured: volume 9.45 Å³/atom (123 K, diffraction).", "Measured: volume 9.44 Å³/atom (123 K, diffraction)."], "notes_on_the_results": {"notes": ["The strongest bonds, judged by their lengths, form separate C₂₀H₂₀N₄ groups, and the shortest contact between those is H–H at 2.34 Å. Between atoms other than H it is C–N at 3.43 Å.", "No moments survive from a start with parallel spins.", "The band gap is direct, at the zone-boundary point k = (0.5, 0.5, 0.5). Here k is in the reciprocal axes of the conventional cell."]}, "run_times": {"relaxation_and_ground_state": ["The learned potential PET-MAD, first guess at the structure, which DFT may not use (44 atoms): 39 s on 4 vCPUs (AMD EPYC).", "r²SCAN+rVV10 single point (44 atoms, 24 k-points, spin-polarised): 13 s on 16 vCPUs (AMD EPYC).", "r²SCAN+rVV10 relaxation, 3 runs (44 atoms): from 12 s (32 k-points, 2 steps) to 22 s (120 k-points, 2 steps) on 16 vCPUs (AMD EPYC), summing to 52 s.", "r²SCAN+rVV10 single point with band energies, 2 runs (44 atoms, 32 k-points): 8 s (bands at 24 k-points) and 18 s (bands at 132 k-points) on 16 vCPUs (AMD EPYC).", "Together these used 27 vCPU-minutes."]}}